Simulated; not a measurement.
{"formula": "Eu2Ir2O7", "space_group": "Fd-3m", "property": "magnetic moments under pressure", "method": {"name": "r²SCAN, from cells of slightly less and more volume with the shape and atoms relaxed, at 0 K", "program": "dft", "known_error": "In our tests of r²SCAN on three strongly magnetic metals, the net moment's fall with pressure was within 12% of the measured one in two of them, but three times too small in YFe₂, and in 29 crystals whose d ln m/d ln V was 1 or more, another meta-GGA found no magnetic order in half, and typically differed by a factor of two in the rest."}, "notes": ["The values leave out spin–orbit coupling.", "The remaining notes are on the crystal's structure and ground state.", "r²SCAN can make the volume of a compound of divalent Eu 5% too small. It also binds trivalent Eu too weakly, by about 0.6 eV for each Eu atom beyond its usual error, in our test against measurement.", "r²SCAN can choose the wrong magnetic order in a metal."], "caution": "Some of these results are doubtful; see the notes after them.", "structure": {"origin_choice": 2, "cell": {"a": 10.294}, "sites": [["Eu", "16c", 0, 0, 0], ["Ir", "16d", 0.5, 0.5, 0.5], ["O", "8a", 0.125, 0.125, 0.125], ["O", "48f", 0.4203, 0.125, 0.125]], "relaxed_in": "r²SCAN", "starting_structure": "a calculated one from the Materials Project"}, "values": {"log_moment_slope_with_log_volume": null, "hydrostatic_bulk_modulus_GPa": 195}, "ground_state": {"method": "r²SCAN", "program": "dft", "energy_above_hull_meV_per_atom": 0, "magnetic_order": "ferromagnetic"}, "notes_on_the_results": {"notes": ["With 2% less and more volume (steps of 0.02 in ln V), and the shape and atoms relaxed, in the same magnetic order, the pressure changes by +4.07 and −3.71 GPa, which is a bulk modulus of 195 GPa.", "The integral of the spin density's size, which is 1.20 μB per atom, changes by +0.17% when squeezed and by −1.53% when stretched. Those make no single slope, as where the spin state changes. The squeezed side alone gives a d ln m/d ln V of −0.08 and the stretched side −0.76, and neither counts as a result.", "Its elastic constants didn't settle whether the structure is mechanically stable, and these results are for it with its symmetry kept.", "The remaining notes are on the crystal's structure and ground state.", "Its Eu has a moment of about 6 μB, which marks it as trivalent, or nearly so. The real trivalent ion has no moment in its ground state, since its orbital moment, which is left out here, cancels its spin. r²SCAN also puts its one empty majority-spin 4f level at or just above the Fermi level, which closes any real gap or makes it far too narrow.", "r²SCAN puts europium's filled 4f states too high, which often closes a gap, and then makes its magnetic order unreliable. In that functional the crystal's electrons nearly fill whole bands, so the real one may well be a semiconductor."]}, "run_times": {"this_property": ["r²SCAN relaxation in a fixed cell, 3 runs (22 atoms, 7×7×7 k-mesh, spin-polarised): from 29 s (2 steps) to 33 s (3 steps) on 16 vCPUs, summing to 95 s."]}}